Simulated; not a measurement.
{"formula": "TaNbNi", "space_group": "Ima2", "property": "electric field gradients and quadrupole couplings", "method": {"name": "r²SCAN", "program": "our DFT code", "known_error": "In our tests on 74 crystals, 83 quadrupole couplings of various elements lay typically 10% from the measured ones, and within 25% four times in five, though small ones can be far off."}, "notes": ["The gradients are for atoms at rest. Vzz is the tensor's principal value of largest size. A coupling is the size of eQVzz/h, for the isotope's tabulated quadrupole moment Q (Stone, IAEA, INDC(NDS)-0833, 2021).", "Spin–orbit coupling is left out, which can move the gradients at and beside Ta. In our tests it moved some heavy elements' by next to nothing, and Bi's in Bi₂Se₃ by over half.", "The gradient at Ni is less sure than the known error says. In our repeats of gradients over 0.3 × 10²¹ V/m² that passed our other checks, our DFT code's and VASP's sizes differed by over a quarter at 17 of 48 sites of Ni and 12 of 44 of Ir, against 4% of all others."], "caution": "Some of these results are doubtful; see the notes after them.", "structure": {"cell": {"a": 4.85, "b": 6.2, "c": 6.193}, "sites": [["Ta", "4b", 0.25, 0.1595, 0], ["Nb", "4b", 0.25, 0.6578, 0.1829], ["Ni", "4a", 0, 0, 0.3408]], "relaxed_in": "r²SCAN", "starting_structure": "a calculated one from the Alexandria database"}, "values": {"sites": {"Ta": {"Vzz_1e21_V_per_m2": -11.9, "asymmetry": 0.59, "isotope": "181Ta", "quadrupole_coupling_size_MHz": 911, "highest_NQR_line_MHz": 188}, "Nb": {"Vzz_1e21_V_per_m2": -4.13, "asymmetry": 0.65, "Vzz_axis": "at 33° to its shortest bond (to Ni)", "isotope": "93Nb", "quadrupole_coupling_size_MHz": 31.9, "highest_NQR_line_MHz": 5.14}, "Ni": {"Vzz_1e21_V_per_m2": 2.59, "asymmetry": 0.02, "isotope": "61Ni", "quadrupole_coupling_size_MHz": 10.1, "highest_NQR_line_MHz": 5.07}}}, "ground_state": {"method": "r²SCAN", "program": "our DFT code", "energy_above_hull_meV_per_atom": 3, "magnetic_order": "none"}, "notes_on_the_results": {"notes": ["By Löwdin's projections, Nb's d orbitals hold 4.41 electrons, and dxy + dx²−y² − (dxz + dyz)/2 − dz² is +0.06, with z along the axis of Vzz. These counts move charge from anions to cations, so they compare only between sites with like neighbours, and to about 0.03 electron. A positive imbalance makes Vzz more positive, but uneven p orbitals, which aren't counted, often outweigh it.", "At Ta and Ni, a coarser mesh of k-points may change the gradient by up to a quarter, or by 0.04 × 10²¹ V/m² where it is small."]}, "run_times": {"this_property": ["Our DFT code, r²SCAN single point with electric field gradients (6 atoms, 17×17×17 k-mesh): 29 s on 16 vCPUs (AMD EPYC).", "Our DFT code, r²SCAN single point with electric field gradients (6 atoms, 2,048 k-points): 49 s on 4 vCPUs (AMD EPYC).", "Our DFT code, r²SCAN single point (6 atoms, 10×10×10 k-mesh): 44 s on 4 vCPUs (AMD EPYC).", "Together these used 14 vCPU-minutes."]}}